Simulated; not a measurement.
{"formula": "La2Ir", "space_group": "P-3m1", "property": "plasma frequency and Fermi velocity", "method": {"name": "r²SCAN+rVV10", "program": "The DFT code and BoltzTraP2 26.3.1", "known_error": "In our tests on 28 metals, its plasma frequencies missed the measured ones by 13% in the median and were mostly too high, most of all in the magnets Fe and FeSn, at 1.7 and 2.6 times the measured."}, "notes": ["BoltzTraP2 interpolated the bands from 231 irreducible k-points. The sums over the Fermi surface are at 300 K, without spin–orbit coupling. The plasma frequency is Drude's, unscreened. All electrons are taken to have one mean free path λ, which isn't calculated. Correlations that make electrons heavier are left out."], "structure": {"cell": {"a": 4.227, "c": 6.684}, "sites": [["La", "2d", "1/3", "2/3", 0.223], ["Ir", "1a", 0, 0, 0]], "relaxed_in": "r²SCAN+rVV10", "starting_structure": "a calculated one from the Alexandria database"}, "values": {"plasma_frequency_eV": 3.74, "rms_fermi_velocity_1e5_m_per_s": 4.82, "resistivity_times_mean_free_path_1e-16_ohm_m2": 18.4, "lowest_plasma_frequency_eV": 3.72, "highest_plasma_frequency_eV": 3.76, "resistivity_times_mean_free_path_along_best_axis_1e-16_ohm_m2": 16.7, "resistivity_times_mean_free_path_along_worst_axis_1e-16_ohm_m2": 19.4}, "ground_state": {"method": "r²SCAN+rVV10", "program": "dft", "energy_above_hull_meV_per_atom": 53, "magnetic_order": "none"}, "notes_on_the_results": {"notes": ["The plasma frequency is 3.72 eV in the ab plane and 3.76 along c, with a root mean square of 3.74. On their own k-mesh, these sums have 0.79 states per eV and atom at the Fermi level.", "The resistivity times λ is 19.4 × 10⁻¹⁶ Ω m² in the ab plane and 16.7 along c, with a harmonic mean of 18.4.", "The remaining notes are on the crystal's structure and ground state.", "Another structure of this formula, one from Alexandria in space group Pnma, lies 26 meV per atom below the crystal."]}, "run_times": {"this_property": ["r²SCAN+rVV10 single point with band energies, 3 runs (3 atoms, 450 k-points): from 16 s (bands at 94 k-points) to 33 s (bands at 320 k-points) on 4 vCPUs (Intel Xeon), summing to 71 s.", "BoltzTraP2, band interpolation and Boltzmann transport, 2 runs (3 atoms, 3 bands): 4 s (94 irreducible k-points) and 4 s (231 irreducible k-points) on 4 vCPUs (AMD EPYC).", "Together these used 5.3 vCPU-minutes."]}}